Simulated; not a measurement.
{"formula": "SrPt6Au6", "space_group": "Immm", "property": "plasma frequency and Fermi velocity", "method": {"name": "r²SCAN", "program": "The DFT code and BoltzTraP2 26.3.1", "known_error": "In our tests on 28 metals, its plasma frequencies missed the measured ones by 13% in the median and were mostly too high, most of all in the magnets Fe and FeSn, at 1.7 and 2.6 times the measured."}, "notes": ["BoltzTraP2 interpolated the bands from 2702 irreducible k-points. The sums over the Fermi surface are at 300 K, without spin–orbit coupling. The plasma frequency is Drude's, unscreened. All electrons are taken to have one mean free path λ, which isn't calculated. Correlations that make electrons heavier are left out."], "values": {"plasma_frequency_eV": 4.36, "rms_fermi_velocity_1e5_m_per_s": 5.04, "resistivity_times_mean_free_path_1e-16_ohm_m2": 14.1, "lowest_plasma_frequency_eV": 4.14, "highest_plasma_frequency_eV": 4.52, "resistivity_times_mean_free_path_along_best_axis_1e-16_ohm_m2": 13.2, "resistivity_times_mean_free_path_along_worst_axis_1e-16_ohm_m2": 15.0}, "structure": {"cell": {"a": 5.443, "b": 9.277, "c": 9.342}, "sites": [["Sr", "2a", 0, 0, 0], ["Pt", "4h", 0, 0.2605, 0.5], ["Pt", "8k", 0.25, 0.25, 0.25], ["Au", "4g", 0, 0.3323, 0], ["Au", "4i", 0, 0, 0.346], ["Au", "4j", 0.5, 0, 0.1945]], "relaxed_in": "r²SCAN", "starting_structure": "a calculated one from the Alexandria database"}, "ground_state": {"method": "r²SCAN", "program": "dft", "energy_above_hull_meV_per_atom": 40, "magnetic_order": "none"}, "notes_on_the_results": {"notes": ["The plasma frequency is 4.52 eV along a, 4.41 along c and 4.14 along b, with a root mean square of 4.36. On their own k-mesh, these sums have 0.52 states per eV and atom at the Fermi level.", "The resistivity times λ is 13.2 × 10⁻¹⁶ Ω m² along a, 14.3 along c and 15.0 along b, with a harmonic mean of 14.1."]}, "run_times": {"this_property": ["r²SCAN single point with band energies, 13 runs (13 atoms, 180 k-points): from 9 s (bands at 59 k-points) to 54 s (bands at 390 k-points) on 16 vCPUs, summing to 6.4 min.", "BoltzTraP2, band interpolation and Boltzmann transport, 5 runs (13 atoms): from 6 s (11 bands, 145 irreducible k-points) to 72 s (11 bands, 2,702 irreducible k-points) on 4 vCPUs (AMD EPYC), summing to 1.8 min.", "Together these used 1.8 vCPU-hours."]}}